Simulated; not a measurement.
{"formula": "In2ZrBr6", "space_group": "P4/mnc", "property": "band gap", "method": {"name": "HSE06, without phonons or spin–orbit coupling, but for the values that name the coupling", "program": "dft", "known_error": "In our tests on 31 oxides and halides of Zn, Cd, Ga, In, Ge, Sn or Sb, HSE06's gap was nearly always narrower than the measured one, by 0.55 eV on average."}, "notes": ["The remaining notes are on the crystal's structure and ground state.", "A real form can lie above another if it is made at high pressure or temperature. DFT can also misrank two forms, as r²SCAN puts rutile above anatase, and hcp Co above bcc."], "structure": {"cell": {"a": 7.206, "c": 10.891}, "sites": [["In", "4d", 0, 0.5, 0.25], ["Zr", "2a", 0, 0, 0], ["Br", "4e", 0, 0, 0.2424], ["Br", "8h", 0.1943, 0.3071, 0]], "relaxed_in": "r²SCAN+rVV10", "starting_structure": "a calculated one from the Materials Project"}, "values": {"band_gap_eV": 2.91, "gap_type": "indirect, but nearly direct", "valence_top_at": "M", "conduction_bottom_at": "Γ", "least_direct_gap_eV": 2.93, "least_direct_gap_at": "Γ", "band_gap_with_spin_orbit_eV": 2.87}, "ground_state": {"method": "r²SCAN+rVV10", "program": "dft", "energy_above_hull_meV_per_atom": 6, "band_gap_eV": 2.34, "magnetic_order": "none"}, "notes_on_the_results": {"notes": ["The gap with spin–orbit coupling is HSE06's, less the 0.04 eV that the coupling takes from the gap in r²SCAN on this structure.", "The remaining notes are on the crystal's structure and ground state.", "The crystal lies 6 meV per atom above another structure of this formula, one from OQMD in space group P2_1/c."]}, "run_times": {"this_property": ["HSE06 single point (18 atoms, 32 k-points): 19 s on 32 vCPUs (AMD EPYC).", "r²SCAN single point, 2 runs (18 atoms): 14 s (36 k-points) and 15 s (64 k-points) on 4 vCPUs (AMD EPYC).", "r²SCAN single point with band energies (18 atoms, 36 k-points, bands at 29 k-points): 11 s on 16 vCPUs (AMD EPYC).", "r²SCAN single point with band energies (18 atoms, 36 k-points, bands at 6 k-points): 18 s on 4 vCPUs (AMD EPYC).", "r²SCAN+SOC single point with band energies (18 atoms, 36 k-points, with a search for the band edges over many further k-points): 20 s on 16 vCPUs (Intel Xeon).", "Together these used 22 vCPU-minutes.", "Of these, the runs added for a study of the band edges with spin–orbit coupling (methods run: r²SCAN, r²SCAN+SOC) used 11 vCPU-minutes.", "A calculation may also rest on runs that weren't added for it."]}}